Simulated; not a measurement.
{"formula": "Ti5WIr4", "space_group": "P4/mmm", "property": "optical response and colour of a metal", "method": {"name": "r²SCAN", "program": "dft", "known_error": "In our tests on 21 metals, its reflectance near 633 nm missed the measured one by 4 percentage points in the median, but by 19 to 28 in copper, TiN and AuAl₂, and in an earlier test by 38 in VN."}, "notes": ["The spectrum is that of independent particles, without local fields or spin–orbit coupling. The free electrons' damping isn't calculated, but taken as 0.1 eV. The transitions between bands are smeared by 0.1 eV, and their lifetimes, which would smooth peaks and dips, are left out.", "A reflectance is a flat surface's at normal incidence, and the colour is that of its mirror reflection in daylight. They and ε are means over polarisations. The film is free-standing and has that mean ε, and the sunlight is AM1.5G. The sphere is far smaller than the wavelength, and a value for a range is a mean over photon energy. The dip is the lowest clear local minimum from 390 to 750 nm, and its place is only rough.", "The lowest plasmon is taken as the first energy at which ε₁ rises through zero with an ε₂ under 2, or under 5 if that zero is sharp. The strongest peak of energy loss can lie far higher. Over 8 eV ε₁ often grazes zero, so the plasmon can be many eV wide, and another zero could have counted. Its energy hasn't been tested against measurement."], "structure": {"cell": {"a": 3.149, "c": 15.199}, "sites": [["Ti", "1a", 0, 0, 0], ["Ti", "2g", 0, 0, 0.1985], ["Ti", "2g", 0, 0, 0.4001], ["W", "1d", 0.5, 0.5, 0.5], ["Ir", "2h", 0.5, 0.5, 0.0976], ["Ir", "2h", 0.5, 0.5, 0.2935]], "relaxed_in": "r²SCAN", "starting_structure": "a calculated one from the Alexandria database"}, "values": {"unscreened_plasma_energy_of_free_electrons_eV": 4.44, "least_unscreened_plasma_energy_over_polarisations_eV": 2.12, "polarisation_of_plasmon_and_onset": "across c", "lowest_plasmon_eV": 11.89, "interband_onset_eV": null, "reflectance_percent": {"450 nm": 49, "550 nm": 52, "633 nm": 53, "650 nm": 53}, "permittivity_at_633_nm": {"ε1": 3.1, "ε2": 23}, "dip_in_reflectance": {"wavelength_nm": 450, "reflectance_percent": 49}, "interband_ε2": {"0.5 eV": 69, "0.75 eV": 45, "1 eV": 37, "1.25 eV": 33, "1.5 eV": 27, "2 eV": 22, "3 eV": 21, "5 eV": 16}, "colour_CIELAB": {"L*": 77, "a*": 0, "b*": 2, "C*": 2}, "sunlight_absorbed_by_an_opaque_piece_percent": 41, "daylight_through_a_10_nm_film_percent": 21, "width_of_hyperbolic_range_eV": 0.0, "absorption_of_a_small_sphere_in_water_um2_per_um3": {"400 to 700 nm": 11, "700 to 1350 nm": 4.7}, "mean_interband_ε2_from_800_to_2500_nm": 39}, "ground_state": {"method": "r²SCAN", "program": "dft", "energy_above_hull_meV_per_atom": 78, "magnetic_order": "none"}, "notes_on_the_results": {"notes": ["The free electrons' plasma energy is 4.44 eV (5.2 across c and 2.1 along c). The plasmon is given for light polarised across c, where the crystal conducts best. That polarisation's ε₁ first rises through zero at 1.78 eV, but with an ε₂ of 19 that is too damped to count as a plasmon. The lowest zero that is sharp, or has little loss, is the plasmon at 11.89 eV.", "For light polarised across c, the ε₂ of the transitions between bands is already over 1 at 0.3 eV, the lowest energy that is looked at, so no onset is given. A clear window, in which it stays under 1 just above the plasmon, is looked for only where the plasmon lies under 5 eV.", "At 633 nm, by axis, ε is 3.2 + 17i across c and 2.8 + 33i along c. Depending on the polarisation, it reflects 49% across c and 60% along c, a contrast of 12 points by the unrounded values.", "The absorption of a small sphere of it in water has no strong, clear peak between 0.5 and 5 eV, but rises to 32 μm² per μm³ by 5 eV. The sphere's plasmon needs ε₁ near −3.5 and a small ε₂.", "From 0.75 eV to 1.78 eV, ε₁ is negative for one polarisation and positive for another, and that is the widest of several such stretches. But to count as hyperbolic it has to be larger in size than ε₂ in both, and no such range is 0.05 eV wide. Within that stretch it comes nearest at 1.00 eV, where ε is −20 + 39i across c and 17 + 39i along c."]}, "run_times": {"this_property": ["r²SCAN single point with independent-particle optics (10 atoms, 392 k-points, 172 bands, k·p interpolation between the k-points): 2.5 min on 4 vCPUs (Intel Xeon)."]}}